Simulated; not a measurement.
{"material": "C2/m TiO(201) on Cmcm BaCu₄S₃(011)", "family": "metals on semiconductors and insulators", "design": {"substrate": "BaCu4S3", "film": "TiO", "fit": 1}, "method": "One abrupt interface between two stoichiometric slabs in vacuum, at 0 K, with the film strained to the substrate. Indices are on the axes of each space group's standard setting. Each crystal was relaxed beforehand in r²SCAN+rVV10 in VASP. The learned potential PET-MAD ranked its faces and endings, and with D3 chose the arrangement, and but for magnetic metals and some other magnets set the film's thinning and inner displacements and each slab's far face, which DFT holds as they are. r²SCAN+rVV10 in our DFT code (PAW, 480 eV, dipole correction) relaxed up to 6 Å on each side of the interface, and the same atoms of each slab alone, for up to three pairs of endings. The values are those of the pair with the highest work of separation less the cost of its two cuts, which is the potential's less what the bare slabs gain in DFT. Band edges are those of the unstrained bulk crystals in HSE06, plus any spin–orbit shift from r²SCAN in VASP, lined up by the atoms' potentials in each slab's middle, and followed to the interface along any field there.", "check_against_measurements": {"summary": "The barriers were compared with published measurements on 249 pairs, whatever face was measured and with a pair's two barriers related by its measured gap, and were 0.45 eV off for electrons and 0.53 for holes (root mean square), with the largest misses on wide gaps. Their differences between two substrates under one metal beat predicting none, though for electrons only narrowly without the gaps of over 5 eV, but those between two metals on one substrate didn't: they were 0.44 eV off against 0.38, though 70% of those measured at 0.2 eV or more had the right sign. The works were compared with those of 62 pairs, mostly from liquid drops on ceramics or glass and then raised by 28% (the median by which the solid metals' calculated surface energies exceed their liquids' measured surface tensions), and were 0.76 J/m² too high on average, most of all on nitrides, SiC and diamond, and their differences were worse than predicting none (1.04 against 0.54 J/m²). The dipole is unchecked. Where two metals' barriers were calculated to differ by 0.65 eV or more, the measured difference was typically a third of that, so a ranking of metals is the calculation's, and may not hold in real contacts. The 25 electron barriers that were calculated at 0.6 eV or less, with 1.5 eV or more for holes, were 0.5 eV too low on average. About a fifth of the library was added after this comparison: most of its magnets, ordered alloys and semimetals, every crystal of over 24 atoms, and those with Pr, Nd or a noble gas. Eleven electron barriers with those metals, seven of them Cr's, were then 0.77 eV off, or 0.43 without Cr on BN, which was 2.2 eV too low. Three more were stopped unfinished.", "properties": {"electron barrier": {"bar": "missed, with an error in a change of substrate of 0.63 eV, against a bar of 0.40 and 1.31 for predicting no change", "least_change_taken_as_resolved": "0.65 eV"}, "hole barrier": {"bar": "missed, with an error in a change of substrate of 0.80 eV, against a bar of 0.40 and 1.71 for predicting no change", "least_change_taken_as_resolved": "0.8 eV"}}, "failed": {"a barrier's change between two metals on one substrate": "an error of 0.44 eV, against a bar of 0.40 and 0.38 for predicting no change", "work of separation": "an error in a change of 1.04 J/m², against a bar of 0.45 and 0.54 for predicting no change"}}, "known_limit": "Against measurements of liquid metals on crystals with a gap, this method's works of separation did worse than predicting no change. They are those of ideal, clean faces, and can be many times the measured ones, above all on diamond, SiC and nitrides. Our DFT code often warns that a k-mesh, which is shifted off Γ, lacks the crystal's symmetry. For 107 bulk crystals with that warning, the HSE06 gaps were within 0.1 eV of VASP's. Its effect on the slabs is untested.", "warnings": ["Nothing tests how far the two crystals would react in time, or whether this interface could be grown. Other faces, endings or oxygen contents can give very different values."], "caution": "Some of these results are doubtful; see the notes after them.", "substrate": {"formula": "BaCu4S3", "space_group": "Cmcm", "lattice_lengths_A": [3.927, 14.27, 10.082], "face": "(011)", "cells_in_the_ending": 1, "outer_planes_before_relaxing": "S₂, Cu₃S at 0.7 Å, Cu at 1.1 Å, Ba₂ at 1.7 Å", "on_the_relaxed_bare_face": "each element's outermost atom lies at a depth of 0.0 Å for S, 0.1 Å for Cu and 1.5 Å for Ba", "hse06_gap_eV": 0.87, "r2scan_rvv10_gap_without_spin_orbit_coupling_eV": 0.17, "spin_orbit_coupling_included": true, "bare_ionisation_energy_eV": 4.95, "bare_electron_affinity_eV": 4.08}, "film": {"formula": "TiO", "space_group": "C2/m", "lattice_lengths_A": [9.291, 4.128, 5.825], "face": "(201)", "cells_in_the_ending": 1, "outer_planes_before_relaxing": "TiO, Ti at 0.6 Å, TiO at 1.1 Å, TiO at 1.6 Å", "on_the_relaxed_bare_face": "each element's outermost atom lies at a depth of 0.0 Å for O and 0.4 Å for Ti", "note": "The lattice lengths are the unstrained crystal's, and the bare levels the strained film's.", "bare_work_function_eV": 2.98}, "fit": "2 cells of TiO(201) on 1 of BaCu₄S₃(011), with [010] along [100], in 68.6 Å² and 176 atoms; the film is strained by +3.2% and −4.9% in the plane and +1.0% along its normal", "values": {"electron_barrier_eV": 0.13, "hole_barrier_eV": 0.74, "work_of_separation_J_per_m2": 2.02, "shortest_distance_across_A": 1.97, "interface_dipole_eV": -1.23}, "standard_errors": {}, "definitions": {"electron_barrier_eV": "The substrate's conduction edge less the Fermi level.", "hole_barrier_eV": "The Fermi level less the substrate's valence edge.", "work_of_separation_J_per_m2": "The energy to part the interface into two relaxed slabs, with the film still strained.", "shortest_distance_across_A": "The shortest distance between an atom of the substrate and one of the film.", "interface_dipole_eV": "How far joining raises the film's levels against the substrate's, from where a common vacuum level puts them."}, "search": ["the learned potential PET-MAD, with D3's dispersion, relaxed 48 placings of 3 pairs of endings, and has a work of separation of 2.03 J/m² for this one", "BaCu₄S₃ ends, before relaxing and in one cell of its face, in S₂, Cu₃S at 0.7 Å, Cu at 1.1 Å, Ba₂ at 1.7 Å", "TiO ends, before relaxing and in one cell of its face, in TiO, Ti at 0.6 Å, TiO at 1.1 Å, TiO at 1.6 Å"], "other_endings": ["in the same DFT with TiO ending in TiO, TiO at 0.6 Å, Ti at 1.1 Å, TiO at 1.6 Å, which ranks 0.24 J/m² behind: electron barrier −0.22 eV, hole barrier 1.09 eV, dipole −1.03 eV and work of separation 2.01 J/m², with a bare work function of 2.84 eV for TiO and Ti–S nearest across (its joined cell's furthest atom, of Cu, moved 1.68 Å; less sure, for charge in r²SCAN's own bands, a negative barrier, states deep in a bare slab's gap and a rearranged joined cell)", "in the same DFT with TiO ending in TiO, O at 0.6 Å, TiO at 1.1 Å, TiO at 1.6 Å, which ranks 0.92 J/m² behind: electron barrier 0.05 eV, hole barrier 0.81 eV, dipole −1.64 eV and work of separation 1.18 J/m², with a bare work function of 2.50 eV for TiO and O–Cu nearest across (its joined cell's furthest atom, of Cu, moved 1.68 Å; less sure, for a field in a slab, states deep in a bare slab's gap and a rearranged joined cell)"], "bonding": "shortest distance across 1.97 Å (O–Cu, the film's atom first); contacts within 1.17 times their covalent radii and 0.7 Å of both atoms' shortest: O–Cu 2.9 per nm² at 1.97–2.31 Å, Ti–S 14.6 per nm² at 2.43–2.77 Å, Ti–Cu 5.8 per nm² at 2.67–3.16 Å, O–Ba 1.5 per nm² at 2.77 Å", "structure": {"cell_A": [[3.927, 0.0, 0.0], [0.0, 17.473, 0.0], [0.0, 0.0, 50.4]], "symbols": "S S Cu Cu Cu S Cu Ba Ba Cu S Cu Cu Cu S S S S Cu Cu Cu S Cu Ba Ba Cu S Cu Cu Cu S S S S Cu Cu Cu S Cu Ba Ba Cu S Cu Cu Cu S S S S Cu Cu Cu S Cu Ba Ba Cu S Cu Cu Cu S S S S Cu Cu Cu S Cu Ba Ba Cu S Cu Cu Cu S S S S Cu Cu Cu S Cu Ba Ba Cu S Cu Cu Cu S S O Ti O Ti O O Ti Ti Ti O O Ti O Ti O O Ti Ti Ti O O Ti O Ti O O Ti Ti Ti O O Ti O Ti O O Ti Ti Ti O O Ti O Ti O O Ti Ti Ti O O Ti O Ti O O Ti Ti Ti O O Ti O Ti O O Ti Ti Ti O O Ti O Ti O O Ti Ti Ti O", "substrate_atoms": 96, "positions_from_the_learned_potential_A": [[1.96, 13.08, 6.97], [3.93, 16.68, 6.91], [1.96, 15.53, 6.99], [0.03, 6.08, 7.57], [2.01, 4.53, 8.11], [0.04, 3.87, 7.38], [3.92, 14.07, 7.09], [1.97, 1.14, 8.43], [1.99, 10.48, 8.75], [0.0, 15.84, 9.05], [0.03, 7.96, 8.63], [1.99, 6.91, 9.24], [0.06, 4.93, 9.7], [1.96, 13.91, 9.1], [0.02, 12.42, 10.16], [1.97, 15.87, 10.2], [0.01, 1.51, 10.86], [2.01, 5.19, 10.94], [3.89, 3.59, 11.66], [1.98, 12.67, 11.41], [0.01, 10.68, 11.65], [1.97, 9.51, 11.79], [1.96, 1.69, 11.99], [0.0, 7.23, 12.55], [3.93, 16.04, 12.6], [1.96, 4.11, 13.16], [1.96, 13.68, 13.4], [3.93, 12.59, 13.52], [1.96, 10.88, 13.61], [0.0, 2.18, 13.63], [1.96, 0.77, 14.16], [0.0, 4.36, 14.23], [1.96, 7.27, 15.04], [0.0, 10.86, 15.11], [1.96, 9.45, 15.63], [0.0, 0.75, 15.66], [1.96, 16.51, 15.74], [0.0, 15.41, 15.87], [0.0, 7.51, 16.11], [1.96, 13.06, 16.66], [1.96, 4.4, 16.72], [3.93, 9.94, 17.28], [0.0, 2.04, 17.51], [1.96, 0.95, 17.64], [3.93, 16.71, 17.72], [1.96, 8.01, 17.75], [0.0, 6.6, 18.27], [1.96, 10.18, 18.35], [0.0, 13.1, 19.15], [1.96, 16.68, 19.23], [3.93, 15.27, 19.75], [1.96, 6.57, 19.78], [0.0, 4.86, 19.86], [1.96, 3.77, 19.99], [1.96, 13.34, 20.23], [0.0, 1.41, 20.78], [3.93, 10.22, 20.84], [1.96, 15.77, 21.39], [1.96, 7.87, 21.63], [3.93, 6.77, 21.76], [1.96, 5.06, 21.84], [0.0, 13.84, 21.87], [1.96, 12.42, 22.39], [0.0, 16.01, 22.47], [1.96, 1.45, 23.27], [0.0, 5.04, 23.35], [1.96, 3.63, 23.87], [0.0, 12.4, 23.9], [1.96, 10.69, 23.98], [0.0, 9.6, 24.11], [0.0, 1.7, 24.34], [1.96, 7.24, 24.9], [1.96, 16.05, 24.95], [3.89, 4.13, 25.44], [0.07, 13.73, 25.68], [2.05, 12.6, 25.76], [0.33, 10.68, 26.03], [2.02, 2.04, 26.18], [0.05, 0.93, 26.6], [1.92, 4.28, 26.52], [3.81, 7.05, 27.42], [2.07, 10.95, 27.5], [3.35, 9.17, 27.86], [1.87, 17.11, 29.96], [0.09, 16.72, 28.09], [2.07, 15.63, 28.22], [1.8, 7.37, 28.53], [0.13, 13.17, 28.61], [3.87, 3.93, 28.8], [1.36, 9.72, 29.39], [1.88, 1.85, 30.62], [3.81, 15.85, 30.51], [1.84, 15.0, 31.41], [3.79, 7.75, 30.06], [1.89, 6.52, 30.73], [3.85, 10.7, 30.8], [1.88, 9.71, 43.49], [3.84, 10.14, 43.37], [1.88, 3.18, 42.9], [1.88, 5.03, 42.29], [3.84, 5.15, 42.43], [1.88, 7.09, 42.12], [3.84, 7.09, 41.75], [1.88, 9.14, 41.58], [3.85, 11.16, 40.99], [1.88, 11.17, 40.84], [1.88, 4.49, 40.38], [3.85, 4.53, 40.36], [3.84, 6.59, 39.91], [3.85, 8.62, 39.44], [1.88, 8.69, 39.35], [3.85, 10.67, 38.9], [1.88, 10.75, 38.75], [1.88, 3.99, 38.36], [3.85, 6.0, 38.03], [1.88, 6.02, 37.76], [3.85, 8.05, 37.4], [1.88, 8.11, 37.24], [1.88, 10.15, 36.83], [3.85, 3.44, 36.38], [1.88, 3.53, 36.3], [3.85, 5.53, 35.87], [1.88, 5.6, 35.68], [3.84, 7.56, 35.32], [1.88, 9.56, 34.89], [3.84, 9.6, 34.81], [3.85, 2.88, 34.31], [1.88, 2.94, 34.25], [1.88, 4.99, 33.75], [1.89, 7.02, 33.21], [3.85, 7.19, 33.31], [1.89, 9.09, 32.77], [3.85, 9.21, 32.74], [1.86, 11.13, 32.37], [1.89, 4.35, 31.93], [3.85, 4.18, 31.53], [3.85, 0.98, 43.49], [1.88, 1.4, 43.37], [3.84, 11.91, 42.9], [3.84, 13.76, 42.29], [1.88, 13.88, 42.43], [3.84, 15.83, 42.12], [1.88, 15.83, 41.75], [3.84, 0.4, 41.58], [1.88, 2.42, 40.99], [3.85, 2.43, 40.84], [3.85, 13.23, 40.38], [1.88, 13.27, 40.36], [1.88, 15.32, 39.91], [1.88, 17.35, 39.44], [3.84, 17.42, 39.35], [1.88, 1.93, 38.9], [3.85, 2.01, 38.75], [3.84, 12.72, 38.36], [1.88, 14.73, 38.03], [3.85, 14.76, 37.76], [1.88, 16.79, 37.4], [3.85, 16.84, 37.24], [3.84, 1.41, 36.83], [1.88, 12.18, 36.42], [3.84, 12.28, 36.32], [1.88, 14.28, 35.89], [3.84, 14.35, 35.71], [1.88, 16.31, 35.37], [3.84, 0.82, 34.91], [1.88, 0.85, 34.76], [1.88, 11.64, 34.37], [3.84, 11.69, 34.28], [3.83, 13.74, 33.81], [3.83, 15.77, 33.22], [1.87, 15.89, 33.43], [3.84, 0.34, 32.82], [1.87, 0.35, 32.64], [3.84, 2.34, 32.3], [3.83, 13.09, 32.01], [1.87, 13.01, 31.58]], "relaxed_positions_A": [[1.96, 13.08, 6.97], [3.93, 16.68, 6.91], [1.96, 15.53, 6.99], [0.03, 6.08, 7.57], [2.01, 4.53, 8.11], [0.04, 3.87, 7.38], [3.92, 14.07, 7.09], [1.97, 1.14, 8.43], [1.99, 10.48, 8.75], [0.0, 15.84, 9.05], [0.03, 7.96, 8.63], [1.99, 6.91, 9.24], [0.06, 4.93, 9.7], [1.96, 13.91, 9.1], [0.02, 12.42, 10.16], [1.97, 15.87, 10.2], [0.01, 1.51, 10.86], [2.01, 5.19, 10.94], [3.89, 3.59, 11.66], [1.98, 12.67, 11.41], [0.01, 10.68, 11.65], [1.97, 9.51, 11.79], [1.96, 1.69, 11.99], [0.0, 7.23, 12.55], [3.93, 16.04, 12.6], [1.96, 4.11, 13.16], [1.96, 13.68, 13.4], [3.93, 12.59, 13.52], [1.96, 10.88, 13.61], [0.0, 2.18, 13.63], [1.96, 0.77, 14.16], [0.0, 4.36, 14.23], [1.96, 7.27, 15.04], [0.0, 10.86, 15.11], [1.96, 9.45, 15.63], [0.0, 0.75, 15.66], [1.96, 16.51, 15.74], [0.0, 15.41, 15.87], [0.0, 7.51, 16.11], [1.96, 13.06, 16.66], [1.96, 4.4, 16.72], [3.93, 9.94, 17.28], [0.0, 2.04, 17.51], [1.96, 0.95, 17.64], [3.93, 16.71, 17.72], [1.96, 8.01, 17.75], [0.0, 6.6, 18.27], [1.96, 10.18, 18.35], [0.0, 13.1, 19.15], [1.96, 16.68, 19.23], [3.93, 15.27, 19.75], [1.96, 6.57, 19.78], [0.0, 4.86, 19.86], [1.96, 3.77, 19.99], [1.96, 13.34, 20.23], [0.0, 1.41, 20.78], [3.93, 10.22, 20.84], [1.96, 15.77, 21.39], [1.96, 7.87, 21.63], [3.93, 6.77, 21.76], [1.96, 5.06, 21.84], [0.0, 13.84, 21.87], [1.96, 12.42, 22.39], [0.0, 16.01, 22.47], [1.96, 1.45, 23.27], [0.0, 5.04, 23.35], [1.96, 3.63, 23.87], [0.0, 12.4, 23.9], [1.96, 10.69, 23.98], [0.0, 9.6, 24.11], [0.0, 1.7, 24.34], [1.96, 7.24, 24.9], [1.96, 16.05, 24.95], [3.89, 4.11, 25.45], [0.04, 13.72, 25.66], [2.03, 12.56, 25.8], [0.37, 10.6, 26.08], [2.01, 2.03, 26.18], [0.04, 0.93, 26.58], [1.92, 4.29, 26.51], [3.79, 7.05, 27.39], [2.07, 10.96, 27.55], [3.32, 9.16, 27.97], [1.95, 17.11, 29.86], [0.04, 16.73, 28.12], [2.01, 15.66, 28.09], [1.75, 7.38, 28.57], [0.09, 13.31, 28.63], [3.89, 4.0, 28.8], [1.3, 9.65, 29.51], [1.93, 1.89, 30.57], [3.91, 16.08, 30.7], [1.95, 15.06, 31.32], [3.77, 7.72, 30.13], [1.92, 6.44, 30.77], [3.9, 10.98, 30.79], [1.92, 9.65, 43.55], [3.88, 10.07, 43.43], [1.92, 3.11, 42.96], [1.92, 4.96, 42.35], [3.88, 5.08, 42.49], [1.92, 7.03, 42.18], [3.88, 7.03, 41.81], [1.92, 9.08, 41.64], [3.88, 11.09, 41.05], [1.92, 11.11, 40.9], [1.92, 4.43, 40.44], [3.89, 4.47, 40.42], [3.88, 6.52, 39.97], [3.88, 8.55, 39.5], [1.92, 8.63, 39.42], [3.88, 10.61, 38.96], [1.92, 10.68, 38.81], [1.92, 3.93, 38.42], [3.89, 5.94, 38.09], [1.92, 5.96, 37.82], [3.89, 7.99, 37.46], [1.92, 8.04, 37.3], [1.92, 10.09, 36.89], [3.88, 3.38, 36.49], [1.92, 3.56, 36.34], [3.89, 5.52, 35.97], [1.92, 5.61, 35.64], [3.89, 7.55, 35.35], [1.93, 9.49, 35.0], [3.89, 9.55, 34.71], [3.89, 2.79, 34.39], [1.92, 2.9, 34.24], [1.93, 4.98, 33.76], [1.93, 6.97, 33.22], [3.89, 7.26, 33.31], [1.93, 9.12, 32.85], [3.9, 9.28, 32.53], [1.92, 11.19, 32.39], [1.93, 4.3, 31.95], [3.9, 4.15, 31.57], [3.88, 0.91, 43.55], [1.92, 1.34, 43.43], [3.88, 11.85, 42.96], [3.88, 13.7, 42.35], [1.92, 13.82, 42.49], [3.88, 15.77, 42.18], [1.92, 15.77, 41.81], [3.88, 0.34, 41.64], [1.92, 2.36, 41.05], [3.88, 2.37, 40.9], [3.89, 13.17, 40.44], [1.92, 13.2, 40.42], [1.92, 15.26, 39.97], [1.92, 17.29, 39.5], [3.88, 17.36, 39.42], [1.92, 1.87, 38.96], [3.89, 1.95, 38.81], [3.88, 12.66, 38.42], [1.92, 14.67, 38.09], [3.89, 14.7, 37.82], [1.92, 16.73, 37.46], [3.89, 16.78, 37.3], [3.88, 1.36, 36.9], [1.92, 12.12, 36.51], [3.89, 12.29, 36.35], [1.92, 14.25, 36.01], [3.89, 14.36, 35.71], [1.92, 16.3, 35.42], [3.89, 0.75, 35.02], [1.92, 0.83, 34.73], [1.93, 11.55, 34.42], [3.89, 11.63, 34.25], [3.89, 13.75, 33.86], [3.89, 15.78, 33.35], [1.92, 15.95, 33.45], [3.88, 0.38, 32.95], [1.92, 0.35, 32.49], [3.89, 2.34, 32.34], [3.89, 13.15, 32.06], [1.93, 13.12, 31.7]], "largest_force_eV_per_A": 0.055}, "notes_on_the_results": {"warnings": ["The slab of BaCu₄S₃ carries a field, by which its levels are put 0.21 eV higher at the interface than in its middle. The values are less sure for that.", "Alone, the slab of BaCu₄S₃ has states deep in its gap, as a face that isn't fully reconstructed does. Its bare levels, the dipole and the work may therefore be far from a real surface's, and so may the line-up where the crystals hardly bond.", "The joined cell has rearranged, moving an atom of Cu in BaCu₄S₃ by 2.5 Å, and another search could end elsewhere.", "The crystals have begun to react or mix, and the values include that. These atoms have lost at least half of their shortest bonds to their own crystal, and are bonded to the other: 2 S of BaCu₄S₃ (from Cu to Ti) and 1 Cu of BaCu₄S₃ (from S to Ti).", "The calculated cell of BaCu₄S₃ differs in shape from its measured one by over 5%, so the fit and the strains may not be the real crystal's."]}, "run_times": ["structure search with the learned potential PET-MAD and D3 (176 atoms): 392 s on 16 vCPUs (Intel Xeon).", "r²SCAN+rVV10 potentials and edges of a bulk crystal in our DFT code (16 atoms): 7 s on 16 vCPUs (AMD EPYC).", "HSE06 band edges of a bulk crystal in our DFT code (16 atoms): 11 s on 16 vCPUs (AMD EPYC).", "r²SCAN+rVV10 relaxation of a slab in our DFT code, 7 runs (80 to 176 atoms): 112 to 1,733 s each on 16 vCPUs (AMD EPYC, Intel Xeon).", "r²SCAN+rVV10 single point of a slab in our DFT code, 3 runs (176 atoms): 298 to 416 s each on 60 vCPUs (AMD EPYC, Intel Xeon).", "r²SCAN+rVV10 single point of a slab in our DFT code, 4 runs (80 to 96 atoms): 59 to 149 s each on 16 vCPUs (AMD EPYC, Intel Xeon)."]}